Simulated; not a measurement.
{"formula": "Lu2O3", "space_group": "Ia-3", "property": "relaxed structure and ground state", "method": {"name": "r²SCAN", "program": "dft", "in_general": "The crystal is relaxed with density functional theory in a plane-wave PAW code, using r²SCAN, a meta-GGA functional, with spin. DFT starts from a learned potential's guess (PET-MAD or PET-OMat) where that lies near the starting structure, and from the starting structure too where the guess goes far. A few collinear magnetic orders are tried wherever a moment survives, and the relaxation keeps the starting symmetry unless such an order lowers it. All this is at 0 K, for perfectly ordered crystals, without zero-point energy, spin–orbit coupling, a Hubbard U or long-range dispersion forces."}, "structure": {"cell": {"a": 10.358}, "sites": [["Lu", "8a", 0, 0, 0], ["Lu", "24d", 0.2831, 0, 0.25], ["O", "48e", 0.0975, 0.1417, 0.6299]], "relaxed_in": "r²SCAN", "starting_structure": "a published one from the Crystallography Open Database, whose coordinates are uncertain", "before_relaxation": {"space_group": "Ia-3", "cell": {"a": 10.396}, "sites": [["Lu", "8a", 0, 0, 0], ["Lu", "24d", 0.28, 0, 0.25], ["O", "48e", 0.105, 0.135, 0.63]]}}, "values": {"volume_Å3_per_atom": 13.89, "density_g_per_cm3": 9.51, "formation_energy_eV_per_atom": -3.86, "cohesive_energy_eV_per_atom": 7.3, "band_gap_eV": 4.1, "least_direct_gap_eV": 4.1, "magnetic_order": "none"}, "measured": ["Measured at an unlisted temperature: a = 10.396 Å (Bommer, Zeitschrift für anorganische und allgemeine Chemie 241, 273, 1939; COD 1537844). Cells that old were often given in kX units, and so may be 0.2% too short. The relaxed volume is 1.1% smaller. Only the cell is compared, since that entry's coordinates are uncertain."], "notes_on_the_results": {"notes": ["Relaxed Lu₂O₃: space group Ia-3, 40 atoms in the primitive cell, 13.89 Å³ per atom, 9.51 g/cm³", "Neighbours: Lu1 has 6 O at 2.23 Å [LuO₆ octahedron, angles 80 to 100°]. Lu2 has 6 O (2 at 2.19, 2 at 2.22 and 2 at 2.29 Å). O has 4 Lu at 2.19 to 2.29 Å. The shortest Lu–Lu distance is 3.43 Å.", "Formation energy: −3.860 eV per atom, from hcp Lu (space group P6_3/mmc, ferromagnetic in r²SCAN, unlike the real metal; the moments lower it by about 25 meV per atom) and O₂ molecules.", "Magnetism: no moments survive from a start with parallel spins.", "Band gap (r²SCAN): 4.10 eV, direct, at Γ."]}, "run_times": {"this_calculation": ["The learned potential PET-MAD, first guess at the structure, which DFT may not use (40 atoms): 10 s on 4 vCPUs (Intel Xeon).", "r²SCAN single point (40 atoms, 3×3×3 k-mesh, spin-polarised): 38 s on 4 vCPUs (AMD EPYC).", "r²SCAN single point (40 atoms, 5×5×5 k-mesh): 9 s on 16 vCPUs (AMD EPYC).", "r²SCAN relaxation (40 atoms, 3×3×3 k-mesh, 5 steps): 8 s on 16 vCPUs (AMD EPYC).", "r²SCAN single point with band energies (40 atoms, 3×3×3 k-mesh, bands at 25 k-points): 47 s on 16 vCPUs (AMD EPYC).", "r²SCAN single point with band energies (40 atoms, 3×3×3 k-mesh, bands at 2 k-points): 20 s on 4 vCPUs (AMD EPYC).", "Together these used 22 vCPU-minutes."]}}